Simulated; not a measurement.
{"formula": "C5H9N2O8Tm", "space_group": "C222_1", "property": "relaxed structure and formation energy", "method": {"name": "r²SCAN+rVV10", "program": "our DFT code", "known_error": "On molecular and organic crystals with hydrogen in our tests, none with a Hubbard U, it put 14 formation energies 0.1 eV per atom below their measured enthalpies, and made volumes 5% too small, on average. Its competing phases and elements may have used one too. Put on one zero, their energies agreed within 0.13 meV per atom in nine of ten, but about one magnetic run in fifty ended in another state."}, "notes": ["The hull is built from a list of measured and predicted phases of these elements, in the same method. Most of those were relaxed by a learned potential and then loosely by DFT, which in a few left the potential's cell as it was.", "The formation energy leaves out zero-point energy, which matters with so much hydrogen, and in our tests those of compounds rich in N–H bonds lay 0.06 to 0.19 eV per atom below their measured enthalpies.", "An organic compound can lie far above the hull and still keep, since its bonds change only over high barriers.", "The groups are judged by their atoms' distances, and leave out bonds to metals.", "A label such as H1 counts that element's sites, in the structure's order.", "Another structure of this formula may hold other molecules, as an isomer does, and then isn't a form of the same compound.", "Tm is calculated as trivalent, with its 4f electrons held in the core, so their moment and levels are left out. Its PAW file is pslibrary's, regenerated with an added f projector that was set by agreement with VASP.", "Holding 4f in the core leaves false steps in formation energy from one lanthanide to the next. In our tests against measurement, and relative to La₂O₃, the sesquioxides in plain r²SCAN are bound too weakly by 0.4 eV for each Pr, 0.25 for Nd and 0.1 for Sm, and too strongly by up to 0.1 for Tb to Er and 0.2 for Tm. Gd's and Lu's, with 4f in the valence, are 0.15 and 0.2 too weak on that scale. The steps are smaller in alloys. The energy above the hull mostly cancels these steps. A frozen 4f shell overstates the lanthanides' contraction. In our r²SCAN tests against measured cells, insulators' volumes were typically 2% too large with Pr or Nd and 1 to 2% too small with Dy to Tm, against 0.5% too large with Y, La or Lu. Tm's empty 4f level may really lie below the conduction band, and narrow the gap.", "The gap in r²SCAN+rVV10 is usually too narrow, unless a real 4f level lies inside it."], "structure": {"cell": {"a": 6.564, "b": 18.171, "c": 8.292}, "sites": [["N", "8c", 0.1417, 0.0603, 0.3337], ["H", "4a", 0.2525, 0, 0], ["H", "4b", 0, 0.1536, 0.25], ["H", "4b", 0, 0.8111, 0.25], ["H", "8c", 0.1605, 0.0046, 0.3275], ["H", "8c", 0.207, 0.2088, 0.0573], ["H", "8c", 0.2395, 0.0915, 0.4005], ["Tm", "4b", 0, 0.3568, 0.25], ["C", "4a", 0.4206, 0, 0], ["C", "4b", 0, 0.0937, 0.25], ["C", "4b", 0, 0.8717, 0.25], ["C", "8c", 0.2335, 0.2555, 0.9746], ["O", "8c", 0.0121, 0.4491, 0.0715], ["O", "8c", 0.1669, 0.0961, 0.7725], ["O", "8c", 0.173, 0.3178, 0.0186], ["O", "8c", 0.1771, 0.257, 0.3436]], "relaxed_in": "r²SCAN+rVV10", "before_relaxation": {"source": "a measured one from the Crystallography Open Database", "space_group": "C222_1", "cell": {"a": 6.638, "b": 18.295, "c": 8.406}, "sites": [["N", "8c", 0.1379, 0.062, 0.3327], ["H", "4a", 0.2842, 0, 0], ["H", "4b", 0, 0.1461, 0.25], ["H", "4b", 0, 0.8231, 0.25], ["H", "8c", 0.1416, 0.015, 0.3349], ["H", "8c", 0.2171, 0.2177, 0.0465], ["H", "8c", 0.2253, 0.0869, 0.3852], ["Tm", "4b", 0, 0.3572, 0.25], ["C", "4a", 0.4243, 0, 0], ["C", "4b", 0, 0.0953, 0.25], ["C", "4b", 0, 0.874, 0.25], ["C", "8c", 0.2355, 0.2563, 0.9762], ["O", "8c", 0.0147, 0.45, 0.0708], ["O", "8c", 0.1648, 0.0949, 0.7725], ["O", "8c", 0.1739, 0.3165, 0.0191], ["O", "8c", 0.1795, 0.2579, 0.3469]]}}, "values": {"formation_energy_eV_per_atom": -1.102, "energy_above_hull_meV_per_atom": 122, "band_gap_eV": 5.04, "gap_is_direct": false, "least_direct_gap_eV": 5.08, "density_g_per_cm3": 2.65, "volume_Å3_per_atom": 9.89, "magnetic_order_without_4f_moments": "none", "covalent_groups_of_non_metals_per_formula_unit": {"CH5N2": 1, "CHO2": 4}, "dimensions_of_bonding": 3, "is_polar": false, "nearest_neighbours_Å": {"N–H": 1.02, "H–C": 1.09, "C–O": 1.25, "Tm–O": 2.24}, "neighbours": {"N": "2 H at 1.02 Å (120° apart) and 1 C at 1.31 Å", "H1, H2, H3 and H5": "1 C at 1.09 to 1.10 Å", "H4 and H6": "1 N at 1.02 Å, facing 1 O at 2.00 to 2.01 Å (N–H···O 155 to 158°)", "Tm": "8 O at 2.24 to 2.36 Å [TmO₈ square antiprism]", "C1, C3 and C4": "1 H at 1.10 Å and 2 O at 1.25 to 1.26 Å (O–C–O 123 to 124°)", "C2": "1 H at 1.09 Å and 2 N at 1.31 Å (N–C–N 125°)", "O1, O2, O3 and O4": "1 C at 1.25 to 1.26 Å and 1 Tm at 2.24 to 2.36 Å"}, "lowest_mixture_of_other_formulas": [{"formula": "NH4HCO3", "space_group": "Pccn", "share_of_atoms": 0.4, "formation_energy_eV_per_atom": -0.965, "structure_is_from": "the Materials Project"}, {"formula": "Tm(CO3)(OH)", "space_group": "P2_12_12_1", "share_of_atoms": 0.28, "formation_energy_eV_per_atom": -2.418, "structure_is_by_analogy": true}, {"formula": "NH4CH2O2N", "space_group": "Ibam", "share_of_atoms": 0.22, "formation_energy_eV_per_atom": -0.731, "structure_is_from": "the Materials Project"}, {"formula": "C", "share_of_atoms": 0.1}], "energy_above_that_mixture_meV_per_atom": 122}, "measured": ["Measured at an unlisted temperature: a = 6.638 Å, b = 18.295 Å and c = 8.406 Å (Samarasekere et al., Crystal Growth & Design, 2015; COD 4512641). The relaxed volume is 3.1% smaller. In the measured cell, the relaxed fractional coordinates put every atom but H within 0.05 Å of its measured place, and every H within 0.24 Å. A measured place of H is often rough, above all where it was found with X-rays, which hardly see H and put it too near the atom that it is bonded to.", "Measured: volume 10.21 Å³/atom (296 K, diffraction)."], "notes_on_the_results": {"notes": ["DFT reaches this structure both by itself and after a learned potential has taken the relaxation's first steps. No distortion of lower symmetry was looked for, except any that an order of spins or orbitals brings, so the crystal may be unstable against one.", "The formation energy is relative to N₂ molecules, H₂ molecules, hcp Tm (taken without spin, though weak 5d moments would lower it by about 25 meV per atom), graphite and O₂ molecules.", "Another structure of this formula, one from the Materials Project in space group C2, lies 5 meV per atom above the crystal, which counts as a tie, and its volume is about 5% smaller.", "The relaxed crystal is itself among the listed phases, one from the Materials Project, and the Materials Project or the COD lists a sample in its space group.", "No moments survive from a start with parallel spins.", "The band gap is indirect, from Γ to a point near k = (0.42, 1, 0). The least direct gap lies at a point near k = (0.4, 0.67, 0). Here k is in the reciprocal axes of the conventional cell."]}, "run_times": {"relaxation_and_ground_state": ["The learned potential PET-OMat, first guess at the structure, which DFT may not use (50 atoms): 15 s on 4 vCPUs (Intel Xeon).", "Our DFT code, r²SCAN+rVV10 single point, 2 runs (50 atoms, 24 k-points, spin-polarised): 17 to 24 s each on 16 vCPUs (AMD EPYC).", "Our DFT code, r²SCAN+rVV10 relaxation, 3 runs (50 atoms): from 26 s (72 k-points, 2 steps) to 33 s (24 k-points, 10 steps) on 16 vCPUs (AMD EPYC), summing to 87 s.", "Our DFT code, r²SCAN+rVV10 single point with band energies, 2 runs (50 atoms, 24 k-points): 22 s (bands at 28 k-points) and 27 s (bands at 49 k-points) on 16 vCPUs (AMD EPYC).", "Together these used 48 vCPU-minutes."]}}